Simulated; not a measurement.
{"series": "decomposition of an adsorbed fragment, as the top layers change (reaction: SiH₂CH₃* → SiH₂* + CH₃*; crystal: Si; face: (001)-2×1; cover of the other sites: none; site: the two atoms of one dimer; other atom's group: H)", "what_changes": "the top layers", "about": "These values are gathered from the members' own records, and the series may have further members that aren't given here. A pair of members is compared in the methods that have both. The methods disagree on it if two put it in opposite orders, each by more than any stated margin, and it's otherwise too close to tell if one is within that margin. Signs are counted likewise. A percentage is null where the mean size is within the margin. Agreement between methods doesn't show that they're right.", "quantities": [{"quantity": "the reaction energy, in eV", "methods_and_checks": ["Plane-wave PAW DFT on slabs in the DFT code, with no zero-point terms. A learned potential proposed the structures, r²SCAN+rVV10 converged them, and any other method is a single point on those. This sort of step missed our check against measurements. Against a barrier that we estimated from the measured lifetime of SiH₃ on Si(001) and an assumed prefactor, with zero-point terms added and the lowest of our mechanisms, r²SCAN+rVV10 was 0.34 eV too low (36% of its size). On the same structures the error was 0.34 eV (37%) in HSE06-D3(BJ), 0.53 eV (56%) in rev-vdW-DF2, 0.40 eV (43%) in RPBE. RPBE has no dispersion term, so can put a state that dispersion binds, as it does a large adsorbed molecule, far too high. The methods' agreement is therefore also counted without it."], "members": [{"member": "the crystal's own, at the two atoms of one dimer (Si–SiH₂CH₃ and Si–H)", "note": "Its own record lists a doubt.", "r²SCAN+rVV10": -0.84, "HSE06-D3(BJ)": -0.79, "rev-vdW-DF2": -0.72, "RPBE": -0.68}, {"member": "with its top layer of Ge, at the two atoms of one dimer (Ge–SiH₂CH₃ and Ge–H)", "note": "Its own record lists a doubt.", "r²SCAN+rVV10": -0.12, "HSE06-D3(BJ)": -0.1, "rev-vdW-DF2": 0.04, "RPBE": 0.07}], "agreement": {"margin": 0.03, "all methods but RPBE": {"on_each_member's_sign": {"agree": 1, "disagree": 1}, "on_each_pair's_order": {"agree": 1, "disagree": 0}}, "all methods": {"on_each_member's_sign": {"agree": 1, "disagree": 1}, "on_each_pair's_order": {"agree": 1, "disagree": 0}}, "HSE06-D3(BJ) against r²SCAN+rVV10": {"on_each_member's_sign": {"agree": 2, "disagree": 0}, "on_each_pair's_order": {"agree": 1, "disagree": 0}, "mean_difference": 0.035, "mean_absolute_difference_as_percent_of_the_mean_size": 7.3, "mean_absolute_difference_in_changes_between_members_as_percent_of_their_mean_size": 4.2}, "rev-vdW-DF2 against r²SCAN+rVV10": {"on_each_member's_sign": {"agree": 1, "disagree": 1}, "on_each_pair's_order": {"agree": 1, "disagree": 0}, "mean_difference": 0.14, "mean_absolute_difference_as_percent_of_the_mean_size": 29.2, "mean_absolute_difference_in_changes_between_members_as_percent_of_their_mean_size": 5.6}, "RPBE against r²SCAN+rVV10": {"on_each_member's_sign": {"agree": 1, "disagree": 1}, "on_each_pair's_order": {"agree": 1, "disagree": 0}, "mean_difference": 0.175, "mean_absolute_difference_as_percent_of_the_mean_size": 36.5, "mean_absolute_difference_in_changes_between_members_as_percent_of_their_mean_size": 4.2}}}]}